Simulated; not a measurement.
{"formula": "SrAg2Zn", "space_group": "Cmcm", "property": "plasma frequency and Fermi velocity", "method": {"name": "r²SCAN", "program": "The DFT code and BoltzTraP2 26.3.1", "known_error": "In our tests on 28 metals, its plasma frequencies missed the measured ones by 13% in the median and were mostly too high, most of all in the magnets Fe and FeSn, at 1.7 and 2.6 times the measured."}, "notes": ["BoltzTraP2 interpolated the bands from 1368 irreducible k-points. The sums over the Fermi surface are at 300 K, without spin–orbit coupling. The plasma frequency is Drude's, unscreened. All electrons are taken to have one mean free path λ, which isn't calculated. Correlations that make electrons heavier are left out."], "structure": {"cell": {"a": 4.372, "b": 19.057, "c": 4.545}, "sites": [["Sr", "4c", 0, 0.1055, 0.25], ["Ag", "4c", 0, 0.4596, 0.25], ["Ag", "4c", 0, 0.7489, 0.25], ["Zn", "4c", 0, 0.3234, 0.25]], "relaxed_in": "r²SCAN", "starting_structure": "a calculated one from the Alexandria database"}, "values": {"plasma_frequency_eV": 4.47, "rms_fermi_velocity_1e5_m_per_s": 7.05, "resistivity_times_mean_free_path_1e-16_ohm_m2": 18.5, "lowest_plasma_frequency_eV": 4.26, "highest_plasma_frequency_eV": 4.63, "resistivity_times_mean_free_path_along_best_axis_1e-16_ohm_m2": 16.6, "resistivity_times_mean_free_path_along_worst_axis_1e-16_ohm_m2": 21.5}, "ground_state": {"method": "r²SCAN", "program": "dft", "energy_above_hull_meV_per_atom": 26, "magnetic_order": "none"}, "notes_on_the_results": {"notes": ["The plasma frequency is 4.63 eV along c, 4.50 along a and 4.26 along b, with a root mean square of 4.47. On their own k-mesh, these sums have 0.36 states per eV and atom at the Fermi level.", "The resistivity times λ is 16.6 × 10⁻¹⁶ Ω m² along c, 18.1 along a and 21.5 along b, with a harmonic mean of 18.5."]}, "run_times": {"this_property": ["r²SCAN single point with band energies (8 atoms, 280 k-points, bands at 85 k-points): 40 s on 4 vCPUs (Intel Xeon).", "r²SCAN single point with band energies, 7 runs (8 atoms, 280 k-points): from 12 s (bands at 684 k-points) to 41 s (bands at 320 k-points) on 16 vCPUs, summing to 2.3 min.", "BoltzTraP2, band interpolation and Boltzmann transport, 4 runs (8 atoms, 8 bands): from 9 s (484 irreducible k-points) to 17 s (1,368 irreducible k-points) on 4 vCPUs, summing to 47 s.", "Together these used 42 vCPU-minutes."]}}